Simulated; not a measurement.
{"formula": "Li5Pd6Ge", "space_group": "Cmmm", "property": "electric field gradients and quadrupole couplings", "method": {"name": "r²SCAN", "program": "dft", "known_error": "In our tests on 74 crystals, 83 quadrupole couplings of various elements lay typically 10% from the measured ones, and within 25% four times in five, though small ones can be far off."}, "notes": ["The gradients are for atoms at rest. Vzz is the tensor's principal value of largest size. A coupling is the size of eQVzz/h, for the isotope's tabulated quadrupole moment Q (Stone, IAEA, INDC(NDS)-0833, 2021). A site's number counts its element's sites in the structure's order."], "caution": "Some of these results are doubtful; see the notes after them.", "values": {"sites": {"Li1": {"Vzz_1e21_V_per_m2": 0.06, "asymmetry": 0.23, "Vzz_axis": "along c", "isotope": "7Li", "quadrupole_coupling_size_MHz": 0.055, "highest_NQR_line_MHz": 0.028}, "Li2": {"Vzz_1e21_V_per_m2": 0.02}, "Li3": {"Vzz_1e21_V_per_m2": -0.04}, "Pd1": {"Vzz_1e21_V_per_m2": null}, "Pd2": {"Vzz_1e21_V_per_m2": null}, "Ge": {"Vzz_1e21_V_per_m2": 0.87, "asymmetry": 0.52, "isotope": "73Ge", "quadrupole_coupling_size_MHz": 4.13, "highest_NQR_line_MHz": 0.674}}}, "structure": {"cell": {"a": 4.226, "b": 12.587, "c": 5.911}, "sites": [["Li", "2a", 0, 0, 0], ["Li", "4i", 0, 0.3347, 0], ["Li", "4j", 0, 0.3293, 0.5], ["Pd", "4l", 0, 0.5, 0.2542], ["Pd", "8n", 0, 0.1646, 0.2485], ["Ge", "2d", 0, 0, 0.5]], "relaxed_in": "r²SCAN", "starting_structure": "a calculated one from the Open Quantum Materials Database"}, "ground_state": {"method": "r²SCAN", "program": "dft", "energy_above_hull_meV_per_atom": 0, "magnetic_order": "none"}, "notes_on_the_results": {"notes": ["In 10²¹ V/m², Vzz comes out as −0.33 (asymmetry 0.44) at Pd1 and +0.6 (asymmetry 0.60) at Pd2. That isn't given as a value, since it changes much with the k-points.", "At Ge, a coarser mesh of k-points may change the gradient by up to a quarter, or by 0.04 × 10²¹ V/m² where it is small.", "At Li2 the asymmetry comes out as 0.09, with Vzz along c, and 7Li's coupling and highest NQR line as 0.018 and 0.009 MHz. Only Vzz is given as a value, and it shows only that the gradient is near zero, since in a metal so small a one may be mostly the k-mesh's noise.", "At Li3 the asymmetry comes out as 0.53, with Vzz along c, and 7Li's coupling and highest NQR line as 0.034 and 0.018 MHz. Only Vzz is given as a value, and it shows only that the gradient is near zero, since in a metal so small a one may be mostly the k-mesh's noise."]}, "run_times": {"this_property": ["r²SCAN single point with electric field gradients (12 atoms, 1,200 k-points): 15 s on 16 vCPUs (Intel Xeon).", "r²SCAN single point with electric field gradients (12 atoms, 560 k-points): 39 s on 4 vCPUs (Intel Xeon).", "Together these used 6.6 vCPU-minutes."]}}